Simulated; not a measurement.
{"formula": "VOF3", "space_group": "P2_1/c", "property": "Seebeck coefficient against doping and temperature", "of": {"carriers": "holes"}, "method": {"name": "Boltzmann equation at a constant relaxation time, on r²SCAN's bands with spin–orbit coupling and without rVV10", "program": "The DFT code and BoltzTraP2 26.3.1", "known_error": "In our only tests with gaps over 1 eV in r²SCAN, on three oxides and TiCoSb, whose gaps reach 2.2 eV, it fell short of all 14 measured coefficients, typically by a third. Our checks add no k-points between the lines that a note describes, so a value can occasionally be off by several times what they show, above all where many bands cross near an edge, as in a supercell."}, "notes": ["Each mass is that of one parabolic band with as many holes and the same conductivity or Seebeck coefficient.", "The values without an axis are for grains of all orientations side by side. In so low a symmetry the axes are the conductivity's principal ones, which are found anew at each doping and temperature.", "While one sign of carrier conducts, the coefficient depends on how the relaxation time changes with energy, and not on its length. The second set of values has scattering in proportion to the density of states, which in doped crystals missed measurements by more, nearly always falling short, and sometimes had the wrong sign.", "Doping only moves the Fermi level in the static crystal's bands, which is crude at 10²¹ per cm³. Phonon drag and polarons are left out, and whether the crystal can be so doped or so heated isn't calculated.", "The remaining notes are on the crystal's structure and ground state.", "In our tests on thirteen oxides of pentavalent V, the gap in r²SCAN was from 13% narrower than the measured one to 30% wider, and more often wider."], "caution": "Some of these results are doubtful; see the notes after them.", "structure": {"cell": {"a": 5.483, "b": 4.991, "c": 9.255, "beta": 91.19}, "sites": [["V", "4e", 0.1746, 0.0836, 0.3758], ["O", "4e", 0.3029, 0.1664, 0.9406], ["F", "4e", 0.0478, 0.2066, 0.2102], ["F", "4e", 0.1537, 0.6365, 0.0458], ["F", "4e", 0.4105, 0.6105, 0.8146]], "relaxed_in": "r²SCAN+rVV10", "starting_structure": "a measured one from the Crystallography Open Database"}, "values": {"net_doping_per_cm3": [1e+18, 1e+19, 1e+20, 1e+21], "seebeck_coefficient_microvolt_per_K": {"300 K": [817, 619, 420, 222], "600 K": [872, 673, 475, 276], "900 K": [904, 705, 507, 308]}, "seebeck_coefficient_with_scattering_by_density_of_states_microvolt_per_K": {"300 K": [785, 587, 389, 195], "600 K": [864, 666, 468, 271], "900 K": [908, 709, 511, 314]}, "seebeck_coefficient_by_axis_microvolt_per_K": {"best conducting": {"300 K": [822, 624, 425, 227], "600 K": [874, 675, 477, 278], "900 K": [904, 706, 508, 309]}, "second": {"300 K": [808, 609, 411, 213], "600 K": [869, 671, 472, 275], "900 K": [902, 704, 505, 307]}, "third": {"300 K": [822, 624, 425, 226], "600 K": [872, 673, 475, 276], "900 K": [905, 706, 508, 309]}}, "conductivity_over_relaxation_time_1e18_per_ohm_m_s": {"300 K": [0.0015, 0.015, 0.15, 1.4], "600 K": [0.00087, 0.0087, 0.086, 0.83], "900 K": [0.00063, 0.0063, 0.063, 0.61]}, "conductivity_over_relaxation_time_by_axis_1e18_per_ohm_m_s": {"best conducting": {"300 K": [0.002, 0.02, 0.2, 1.9], "600 K": [0.0012, 0.012, 0.12, 1.1], "900 K": [0.00088, 0.0088, 0.087, 0.85]}, "second": {"300 K": [0.0016, 0.016, 0.16, 1.4], "600 K": [0.00086, 0.0086, 0.085, 0.81], "900 K": [0.00062, 0.0062, 0.062, 0.6]}, "third": {"300 K": [0.00093, 0.0093, 0.093, 0.87], "600 K": [0.00054, 0.0054, 0.054, 0.52], "900 K": [0.00039, 0.0039, 0.039, 0.38]}}, "fermi_level_below_the_valence_band_top_eV": {"300 K": [-0.2, -0.14, -0.08, -0.02], "600 K": [-0.45, -0.33, -0.21, -0.09], "900 K": [-0.71, -0.53, -0.35, -0.17]}, "conductivity_mass_in_electron_masses": {"300 K": [19, 19, 19, 20], "600 K": [32, 32, 33, 34], "900 K": [45, 45, 45, 46]}, "seebeck_mass_in_electron_masses": {"300 K": [12, 12, 12, 12], "600 K": [9.4, 9.4, 9.3, 9.1], "900 K": [8.0, 8.0, 8.0, 7.8]}, "highest_power_factor_over_relaxation_time_1e10_W_per_m_K2_s": {"300 K": 6.9, "600 K": 6.3, "900 K": 5.8}, "doping_at_that_power_factor_per_cm3": {"300 K": 1e+21, "600 K": 1e+21, "900 K": 1e+21}, "seebeck_coefficient_at_that_power_factor_microvolt_per_K": {"300 K": 222, "600 K": 276, "900 K": 308}, "gap_of_these_bands_eV": 3.79}, "ground_state": {"method": "r²SCAN+rVV10", "program": "dft", "energy_above_hull_meV_per_atom": 0, "magnetic_order": "none"}, "notes_on_the_results": {"notes": ["The holes are so heavy that they may hop rather than move in bands, which the calculation assumes.", "The bands have a gap of 3.79 eV, against a gap of 3.79 eV without spin–orbit coupling.", "Within 0.3 eV of their top, the valence bands have maxima at the zone-boundary point k = (0.5, 0.5, 0) (one valley, shared by 2 bands), at the zone-boundary point k = (0.5, 0, 0) (one valley, 0.12 eV lower), at the zone-boundary point k = (0, 0.5, 0.5) (one valley, 0.14 eV lower), at the zone-boundary point k = (0.5, 0, 0) (one valley, 0.20 eV lower) and further off at other points. Here k is in the reciprocal axes of the conventional cell. Valleys with a barrier of under 15 meV between them count as one. Where two bands cross, the interpolation can make the crossing look like a valley.", "The sums count the calculated bands' states within 1.2 eV of the band edges, with BoltzTraP2's limit on the Fermi function's argument (fd._FD_XMAX) set to 60. For the second set, our script finds the mean squared velocity at each energy in bins of 0.005 meV, on up to eight randomly shifted k-meshes.", "BoltzTraP2 interpolated the bands from 186 k-points that symmetry leaves distinct, and misses further points near the edges by about 2 meV. The crystal's lattice planes lie up to 9.3 Å apart, so each k-point near a band edge was put on a line of 12 across the zone, at right angles to those planes. As a check, the sums were repeated with lines of half as many, and with a Fourier series that is smoother from one line to the next, each time with other random shifts. That changes the given tables of Seebeck coefficients and conductivities by 4% or less, with a coefficient's size taken as at least 86 μV/K and at most 500.", "The highest power factor is sought among the dopings of 10¹⁷ to 10²¹ per cm³ that give the coefficient the carriers' own sign, and leave the Fermi level within 0.5 eV of the gap. At 300, 600 and 900 K it is still rising at one of those limits."]}, "run_times": {"this_property": ["r²SCAN single point (20 atoms, 36 k-points): 10 s on 4 vCPUs (AMD EPYC).", "r²SCAN single point (20 atoms, 150 k-points): 8 s on 16 vCPUs (AMD EPYC).", "r²SCAN single point with band energies, 2 runs (20 atoms, 36 k-points): 7 s (bands at 46 k-points) and 9 s (bands at 93 k-points) on 16 vCPUs (AMD EPYC).", "r²SCAN+SOC single point with band energies, 2 runs (20 atoms, 36 k-points): 19 s (bands at 40 k-points) and 20 s (bands at 48 k-points) on 16 vCPUs (AMD EPYC).", "r²SCAN+SOC single point with band energies (20 atoms, 36 k-points, bands at 144 k-points): 51 s on 16 vCPUs (Intel Xeon).", "BoltzTraP2, band interpolation and Boltzmann transport, 3 runs (20 atoms, 22 bands): from 20 s to 25 s (both of those: 186 irreducible k-points) on 4 vCPUs (AMD EPYC), summing to 70 s.", "BoltzTraP2, band interpolation and search for valleys (20 atoms, 22 bands, 48 irreducible k-points): 2 s on 4 vCPUs (Intel Xeon).", "Together these used 36 vCPU-minutes."]}}